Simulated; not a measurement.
{"fragment": "OH", "formula": "HO", "covered_by": "O*, 12 in the cell, or 10.8 a nm²", "face": "CoSi₂(111)", "about": "Part of a network of reactions for the thermal atomic layer deposition of CoSi2 on itself. The slab was cut from the crystal at rev-vdW-DF2's lattice (a = 5.349 Å), and is 10.7 Å thick, with its lowest 50% of atoms held and Si outermost. In rev-vdW-DF2 it had the lowest surface energy of 18 endings of 9 low-index faces that aren't polar, each in its smallest cell, at chemical potentials midway between those of the film's equilibria with its two neighbouring solids. In rev-vdW-DF2's tests of this slab with Cl, CO and an adatom, a finer k-mesh than the energies' moved an energy of adsorption by up to 0.02 eV (1.6%), a wider cell (where the site was the same) by 0.01 eV (1.2%), and more held layers by 0.09 eV (7.5%), where the percentages are of those energies' mean size.", "method": "Plane-wave PAW DFT in our DFT code. rev-vdW-DF2 made the structures and vibrations, from starts that learned potentials proposed, and r²SCAN+rVV10, optB88-vdW and RPBE are single points on those structures. optB88-vdW is close kin to rev-vdW-DF2, so their agreement shows little. RPBE has no dispersion, so it binds large fragments too weakly, to the slab and to each other. A star marks what is adsorbed. Energies are electronic, with no zero-point energy unless they say so. PET-MAD ran with D3 dispersion. The slab is Co36Si72, with its lowest 54 atoms held, in a cell of 1.12 nm² by 27.5 Å, with a dipole correction. Its k-mesh is 2×2 shifted for structures and 3×3 shifted for energies, which are extrapolated from a Gaussian smearing of 0.2 eV. Each energy had a search for lower electronic states. rev-vdW-DF2's also tested for a magnet, and the other methods have spin only where it found one. In a bond or a structure the slab's atoms are marked (s) and the layer's (l), and z is from the slab's highest atom under the layer alone. Atoms count as bonded within 1.22 times the sum of their covalent radii plus 0.1 Å, and hollows of different stacking aren't told apart. Wavenumbers are with the slab held still, so by the reduced mass the stretch of a bond to one of its atoms is too low, by up to about half where that atom is much the lighter. The layer is held still too, so the stretch of a heavy atom's bond to one of its light atoms can be several times too low. The layer's copies are spectators, and whatever the equation names is added to them. Every structure has that same count, which stay whole on the slab but are arranged anew, and its energy is taken against the layer alone, as its own search arranged it, which needn't be the lowest way. What is added can squeeze the spectators into the rest of a small cell, which can cost more than on a wide face at this coverage. Only a metal atom that is added, bare or in a complex, may bond to spectators, and not if one of its ligands is their like. Any other bond to one counts as another species, and so as another step. Whether such a layer would form, or last at a process's temperature, isn't tested here.", "the_layer_alone_in_rev-vdW-DF2": {"copies_by_their_bonds": {"O to 1 Co and 1 Si": 4, "O to 2 Si": 4, "O to 2 Co and 1 Si": 2, "O to 1 Co and 2 Si": 2}, "copies_under_a_slab_atom": 1, "it_rebuilds_the_face": "It moves atoms of the slab by up to about 1.7 Å."}, "known_errors": ["Against 9 binding energies of H, O and small molecules on Ru, Rh and Ir, derived from measurements, the mean absolute error was 0.33 eV (29% of the mean size) in rev-vdW-DF2, 0.49 (43%) in r²SCAN+rVV10, 0.33 (29%) in optB88-vdW and 0.29 (25%) in RPBE. In rev-vdW-DF2, all of them were too strong. RPBE's error is mostly that of NH₃ and two alkanes, which it binds too weakly or not at all. In rev-vdW-DF2, 7 differences between them of over 0.2 eV (0.61 on average) were 25% off, and 100% had the right sign. So rev-vdW-DF2 missed our pass mark (0.2 eV and 25%, with differences under 50% off and 85% right in sign). Trends between faces are barely tested. No measured case had a halogen, a precursor or a large ligand, or was on Mo or a compound.", "That check is of clean faces. Among spectators only two values were checked, water's binding among O on Ru and CO's barrier to burning among O on Rh (with 0.44 of a layer, against the measured 0.5), and the mean absolute error was 0.18 eV (20% of the mean size) in rev-vdW-DF2, 0.33 (37%) in r²SCAN+rVV10, 0.18 (21%) in optB88-vdW and 0.27 (30%) in RPBE. These are too few for a pass.", "A lower arrangement may exist. A fragment that is no step's reactant has seldom had such a start.", "Of 161 random states and tops on covered faces, a search twice as long from another seed found one lower by over 0.1 eV for 29 (18%), by 1.12 eV at most, and only a higher one for 25. It found one for 1 of the 2 that had none.", "In 14 random cases with no spin in the narrower cells, VASP's r²SCAN+rVV10 gave the saddles' heights over their two ends within 0.008 eV of this program's on average (1.0% of their mean size), and 0.04 eV at worst."], "search": "The learned potential PET-MAD relaxed 65 starts, and then 48 changes to the lowest. Some were set aside, as one of the slab's atoms left its site (13 starts); it bonded to a spectator (3 starts); two spectators came within bonding distance (2 starts). Another learned potential relaxed the lowest again. DFT relaxed 3 of the proposed structures.", "reaction": "H2O(g) → OH* + 0.5 H2(g)", "its_energy_eV": {"covered": {"r²SCAN+rVV10": -2.02, "optB88-vdW": -1.88, "RPBE": -1.47, "signs": "agree"}, "clean": {"rev-vdW-DF2": -0.7, "r²SCAN+rVV10": -0.83, "optB88-vdW": -0.76, "RPBE": -0.38}}, "rise_from_the_clean_face_eV": {"r²SCAN+rVV10": -1.19, "optB88-vdW": -1.12, "RPBE": -1.09, "signs": "agree"}, "in_rev-vdW-DF2": {"bonded": "O to 1 Si", "bonded_on_the_clean_face": "O to 1 Si", "bonds_to_the_slab_Å": {"O1–Si(s)": [1.64]}, "own_bonds_Å": {"O1–H2": 0.98}, "bader_charge_e": -0.77, "bader_charges_e": {"O1": -1.37, "H2": 0.6}, "work_function_eV": {"the_layer_alone": 5.93, "with_it": 6.13}, "to_the_nearest_spectators_Å": ["H2–O(l) 2.30", "O1–O(l) 2.60", "H2–O(l) 2.82"], "structure_Å": "O1 0.00 0.00 1.47; H2 -0.02 -0.97 1.38; Si(s) -0.25 0.86 0.10; O(l) -0.28 -3.00 0.32; O(l) -0.05 2.45 0.60; O(l) -2.67 -1.72 0.78"}, "doubts": ["Some of these results are doubtful; see the notes after them."], "notes_on_the_results": {"doubts": ["OH*, with the layer, moves an atom of the slab by about 2.06 Å, so it doesn't simply lie on the face as that was cut.", "In rev-vdW-DF2 2 of 3 starts of OH* didn't stay as they were. The lowest of those moved an atom of the surface by 2.5 Å, 0.74 eV below the given state, which may be short-lived."]}, "run_times": ["a search for a fragment's layers with the learned potential PET-MAD (126 atoms): 4,763 s on 16 vCPUs (AMD EPYC).", "anneals by molecular dynamics, and relaxations with a learned potential, and not DFT (120 atoms): 95 s on one shared H100.", "relaxations with a learned potential, and not DFT, 2 runs (120 to 122 atoms): 2 to 3 s each on one shared H100.", "rev-vdW-DF2 relaxation of a slab in our DFT code, 8 runs (120 to 122 atoms): 89 to 997 s each on 16 vCPUs (AMD EPYC, Intel Xeon).", "rev-vdW-DF2 single point on a slab in our DFT code, with a search for lower electronic states, 6 runs (120 to 122 atoms): 34 to 1,159 s each on 16 vCPUs (AMD EPYC, Intel Xeon).", "a search for a fragment's poses with the learned potential PET-MAD (110 atoms): 128 s on 16 vCPUs (AMD EPYC).", "a search for a fragment's poses among spectators with the learned potential PET-MAD (122 atoms): 1,195 s on 16 vCPUs (Intel Xeon).", "r²SCAN+rVV10 single point on a slab in our DFT code, with a search for lower electronic states, 3 runs (120 to 122 atoms): 194 to 930 s each on 16 vCPUs (AMD EPYC, Intel Xeon).", "optB88-vdW single point on a slab in our DFT code, with a search for lower electronic states, 3 runs (120 to 122 atoms): 50 to 83 s each on 16 vCPUs (AMD EPYC, Intel Xeon).", "RPBE single point on a slab in our DFT code, with a search for lower electronic states, 3 runs (120 to 122 atoms): 36 to 96 s each on 16 vCPUs (AMD EPYC, Intel Xeon).", "rev-vdW-DF2 force constants of an adsorbate by finite differences in our DFT code (122 atoms): 801 s on 16 vCPUs (Intel Xeon)."]}